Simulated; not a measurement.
{"formula": "RuBr4", "space_group": "Cmmm", "property": "relaxed structure and formation energy", "method": {"name": "r²SCAN+rVV10", "program": "dft", "known_error": "On crystals of molecules or chains in our tests, it missed measured formation enthalpies by 0.07 eV per atom and volumes by 3% on average. Its competing phases and elements may have used any of our builds. Put on one zero, their energies agreed within 0.13 meV per atom in nine of ten, but about one magnetic run in fifty ended in another state."}, "notes": ["The hull is built from a list of measured and predicted phases of these elements, in the same method. Most of those were relaxed by a learned potential and then loosely by DFT, which in a few left the potential's cell as it was.", "In our tests the cohesive energies of 22 transition metals missed by 0.4 eV per atom on average, and a compound carries its elements' errors in proportion.", "A label such as Br1 counts that element's sites, in the structure's order.", "The formation energy is relative to hcp Ru and solid Br₂.", "Its gap is called direct or indirect in the zone of the magnetic cell, which is 4 times as large as the crystal's primitive cell and folds its bands.", "Without a U, the gap in r²SCAN+rVV10 of a compound with moments on an open d shell can be several times too narrow.", "The calculation leaves out spin–orbit coupling, which is strong on Ru, and can change or remove the moments, and with them the order and any gap.", "r²SCAN+rVV10 can choose the wrong magnetic order, or give one to a crystal that really has none."], "caution": "Some of these results are doubtful; see the notes after them.", "values": {"formation_energy_eV_per_atom": -0.361, "energy_above_hull_meV_per_atom": 0, "cohesive_energy_eV_per_atom": 2.88, "band_gap_eV": 0.76, "gap_is_direct": false, "least_direct_gap_eV": 0.81, "density_g_per_cm3": 5.11, "volume_Å3_per_atom": 27.35, "magnetic_order": "antiferromagnetic", "kind_of_order_is_decided_in_this_method": true, "net_moment_μB_per_formula_unit": 0.0, "dimensions_of_bonding": 1, "is_polar": false, "nearest_neighbours_Å": {"Ru–Br": 2.41}, "neighbours": {"Ru": "6 Br (2 at 2.41 and 4 at 2.52 Å) [RuBr₆ octahedron, angles 85 to 95°]", "Br1": "1 Ru at 2.41 Å", "Br2": "2 Ru at 2.52 Å (95° apart)"}, "shortest_distances_of_other_pairs_Å": {"Ru–Ru": 3.72}, "lowest_mixture_of_other_formulas": [{"formula": "RuBr5", "space_group": "P-1", "share_of_atoms": 0.6, "formation_energy_eV_per_atom": -0.283, "structure_is_from": "OQMD"}, {"formula": "RuBr3", "space_group": "Pmmn", "share_of_atoms": 0.4, "formation_energy_eV_per_atom": -0.405, "structure_is_from": "the Materials Project"}], "energy_above_that_mixture_meV_per_atom": -28}, "structure": {"cell": {"a": 8.333, "b": 8.822, "c": 3.721}, "sites": [["Ru", "2a", 0, 0, 0], ["Br", "4g", 0.2894, 0, 0], ["Br", "4j", 0, 0.1928, 0.5]], "relaxed_in": "r²SCAN+rVV10", "before_relaxation": {"source": "a calculated one, made by putting other elements into a structure from the Materials Project or the Crystallography Open Database and relaxing it with the learned potential PET-OMat", "space_group": "Cmmm", "cell": {"a": 9.206, "b": 9.845, "c": 3.757}, "sites": [["Ru", "2a", 0, 0, 0], ["Br", "4g", 0.2634, 0, 0], ["Br", "4j", 0, 0.1735, 0.5]]}}, "notes_on_the_results": {"notes": ["DFT reaches this structure both by itself and after a learned potential has taken the relaxation's first steps. No distortion of lower symmetry was looked for, except any that an order of spins or orbitals brings, so the crystal may be unstable against one.", "Through its 6 Br, Ru shares edges with 2 Ru.", "The strongest bonds, judged by their lengths, form chains, and the shortest contact between those is Br–Br at 3.51 Å.", "Another structure of this formula, one built by analogy with a form of TcBr₄, in space group Pbca, lies 17 meV per atom above the crystal.", "In its magnetic order, a distortion shifts atoms by up to 0.01 Å, which is averaged out in the structure that is given."]}, "run_times": {"relaxation_and_ground_state": ["r²SCAN+rVV10 single point, 15 runs: from 6 s (5 atoms, 128 k-points, light settings) to 21 s (5 atoms, 384 k-points, spin-polarised) on 4 vCPUs (Intel Xeon), summing to 2.9 min.", "r²SCAN+rVV10 single point, 5 runs (spin-polarised, light settings): from 3 s (10 atoms, 96 k-points) to 13 s (20 atoms, 32 k-points) on 16 vCPUs, summing to 36 s.", "r²SCAN+rVV10 relaxation, 7 runs (spin-polarised): from 4 s (10 atoms, 144 k-points, 2 steps) to 24 s (20 atoms, 32 k-points, 6 steps) on 16 vCPUs, summing to 94 s.", "r²SCAN+rVV10 relaxation, 2 runs (5 atoms, spin-polarised): 13 s (64 k-points, 3 steps) and 17 s (54 k-points, 6 steps) on 4 vCPUs (Intel Xeon).", "r²SCAN+rVV10 single point with band energies, 2 runs (20 atoms, 72 k-points, spin-polarised): 36 s (bands at 28 k-points) and 50 s (bands at 66 k-points) on 16 vCPUs (Intel Xeon).", "Together these used 71 vCPU-minutes."]}}